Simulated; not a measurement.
{"formula": "NiTeSe3", "space_group": "C2/m", "property": "optical response and colour of a metal", "method": {"name": "r²SCAN", "program": "dft", "known_error": "In our tests on 21 metals, its reflectance near 633 nm missed the measured one by 4 percentage points in the median, but by 19 to 28 in copper, TiN and AuAl₂, and in an earlier test by 38 in VN."}, "notes": ["The spectrum is that of independent particles, without local fields or spin–orbit coupling. The free electrons' damping isn't calculated, but taken as 0.1 eV. The transitions between bands are smeared by 0.1 eV, and their lifetimes, which would smooth peaks and dips, are left out.", "A reflectance is a flat surface's at normal incidence, and the colour is that of its mirror reflection in daylight. They and ε are means over polarisations. The film is free-standing and has that mean ε, and the sunlight is AM1.5G. The sphere is far smaller than the wavelength, and a value for a range is a mean over photon energy.", "The lowest plasmon is taken as the first energy at which ε₁ rises through zero with an ε₂ under 2, or under 5 if that zero is sharp. The strongest peak of energy loss can lie far higher. Over 8 eV ε₁ often grazes zero, so the plasmon can be many eV wide, and another zero could have counted. Its energy hasn't been tested against measurement."], "values": {"unscreened_plasma_energy_of_free_electrons_eV": 2.51, "least_unscreened_plasma_energy_over_polarisations_eV": 2.17, "polarisation_of_plasmon_and_onset": "in the direction in which the crystal conducts best", "lowest_plasmon_eV": 19.21, "interband_onset_eV": null, "reflectance_percent": {"450 nm": 52, "550 nm": 54, "633 nm": 56, "650 nm": 57}, "permittivity_at_633_nm": {"ε1": -0.99, "ε2": 19}, "interband_ε2": {"0.5 eV": 45, "0.75 eV": 44, "1 eV": 33, "1.25 eV": 30, "1.5 eV": 27, "2 eV": 18, "3 eV": 12, "5 eV": 4.5}, "plasmonic_quality_−ε1/ε2_at_633_nm": 0.05, "colour_CIELAB": {"L*": 78, "a*": 0, "b*": 2, "C*": 2}, "sunlight_absorbed_by_an_opaque_piece_percent": 43, "daylight_through_a_10_nm_film_percent": 25, "width_of_hyperbolic_range_eV": 0.0, "absorption_of_a_small_sphere_in_water_um2_per_um3": {"400 to 700 nm": 18, "700 to 1350 nm": 4.7}, "mean_interband_ε2_from_800_to_2500_nm": 36}, "structure": {"cell": {"a": 16.725, "b": 4.032, "c": 7.192, "beta": 97.56}, "sites": [["Ni", "4i", 0.1701, 0, 0.3882], ["Te", "4i", 0.4266, 0, 0.1281], ["Se", "4i", 0.0297, 0, 0.354], ["Se", "4i", 0.1652, 0, 0.0574], ["Se", "4i", 0.3119, 0, 0.4462]], "relaxed_in": "r²SCAN", "starting_structure": "a calculated one from the Alexandria database"}, "ground_state": {"method": "r²SCAN", "program": "dft", "energy_above_hull_meV_per_atom": 129, "magnetic_order": "none"}, "notes_on_the_results": {"notes": ["The free electrons' plasma energy is 2.51 eV (3.0 at 13° from a, 2.3 at 20° from c and 2.2 along b). The plasmon is given for light polarised in the direction in which the crystal conducts best. That polarisation's ε₁ first rises through zero at 0.33 eV, but with an ε₂ of 77 that is too damped to count as a plasmon. The lowest zero that is sharp, or has little loss, is the plasmon at 19.21 eV.", "For light polarised in the direction in which the crystal conducts best, the ε₂ of the transitions between bands is already over 1 at 0.3 eV, the lowest energy that is looked at, so no onset is given. A clear window, in which it stays under 1 just above the plasmon, is looked for only where the plasmon lies under 5 eV.", "At 633 nm, by axis, ε is −7.5 + 14i at 25° from a, −2.5 + 22i along b and 7.0 + 20i at 33° from c. Depending on the polarisation, the reflectance runs from 51 to 59%, a contrast of 9 points by the unrounded values.", "The absorption of a small sphere of it in water has no strong, clear peak between 0.5 and 5 eV, but rises to 106 μm² per μm³ by 5 eV. The sphere's plasmon needs ε₁ near −3.5 and a small ε₂.", "From 5.60 eV to 7.51 eV, ε₁ is negative for one polarisation and positive for another, and that is the widest of several such stretches. But to count as hyperbolic it has to be larger in size than ε₂ in both, and no such range is 0.05 eV wide. Within that stretch it comes nearest at 6.84 eV, where ε is −0.51 + 2.6i perpendicular to the bc plane and 0.69 + 3.4i along c."]}, "run_times": {"this_property": ["r²SCAN single point with independent-particle optics (10 atoms, 240 k-points, 120-point k-mesh for the optics, 161 bands, k·p interpolation between the k-points): 2.7 min on 4 vCPUs (Intel Xeon)."]}}